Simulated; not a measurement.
{"formula": "CeNi5B2", "space_group": "Immm", "property": "optical response and colour of a metal", "method": {"name": "r²SCAN", "program": "dft", "known_error": "In our tests on 21 metals, its reflectance near 633 nm missed the measured one by 4 percentage points in the median, but by 19 to 28 in copper, TiN and AuAl₂, and in an earlier test by 38 in VN."}, "notes": ["The spectrum is that of independent particles, without local fields or spin–orbit coupling. The free electrons' damping isn't calculated, but taken as 0.1 eV. The transitions between bands are smeared by 0.1 eV, and their lifetimes, which would smooth peaks and dips, are left out.", "A reflectance is a flat surface's at normal incidence, and the colour is that of its mirror reflection in daylight. They and ε are means over polarisations. The film is free-standing and has that mean ε, and the sunlight is AM1.5G. The sphere is far smaller than the wavelength, and a value for a range is a mean over photon energy.", "Correlation, which makes the electrons of a narrow f band heavier, is left out, so the real plasma energies are probably lower. r²SCAN misplaces the f levels of Ce, so the transitions from or to them are unreliable.", "The lowest plasmon is taken as the first energy at which ε₁ rises through zero with an ε₂ under 2, or under 5 if that zero is sharp. The strongest peak of energy loss can lie far higher. Over 8 eV ε₁ often grazes zero, so the plasmon can be many eV wide, and another zero could have counted. Its energy hasn't been tested against measurement.", "The remaining notes are on the crystal's structure and ground state.", "r²SCAN leaves the 4f electron of trivalent Ce at the Fermi level, which can make an insulator a metal. A partly filled 4f shell has several states in r²SCAN, and a calculation can end in one that is up to 0.1 eV per atom above the lowest."], "structure": {"cell": {"a": 3.448, "b": 6.136, "c": 8.461}, "sites": [["Ce", "2a", 0, 0, 0], ["Ni", "2d", 0.5, 0, 0.5], ["Ni", "8l", 0, 0.1914, 0.3413], ["B", "4j", 0.5, 0, 0.2644]], "relaxed_in": "r²SCAN", "starting_structure": "a calculated one from the Alexandria database"}, "values": {"unscreened_plasma_energy_of_free_electrons_eV": 3.16, "least_unscreened_plasma_energy_over_polarisations_eV": 2.39, "polarisation_of_plasmon_and_onset": "along b", "lowest_plasmon_eV": 10.41, "interband_onset_eV": null, "reflectance_percent": {"450 nm": 60, "550 nm": 63, "633 nm": 65, "650 nm": 65}, "permittivity_at_633_nm": {"ε1": -7.9, "ε2": 31}, "interband_ε2": {"0.5 eV": 59, "0.75 eV": 46, "1 eV": 53, "1.25 eV": 46, "1.5 eV": 38, "2 eV": 30, "3 eV": 14, "5 eV": 5.9}, "plasmonic_quality_−ε1/ε2_at_633_nm": 0.25, "colour_CIELAB": {"L*": 84, "a*": 1, "b*": 3, "C*": 3}, "sunlight_absorbed_by_an_opaque_piece_percent": 36, "daylight_through_a_10_nm_film_percent": 17, "width_of_hyperbolic_range_eV": 0.0, "absorption_of_a_small_sphere_in_water_um2_per_um3": {"400 to 700 nm": 13, "700 to 1350 nm": 3.2}, "mean_interband_ε2_from_800_to_2500_nm": 47}, "ground_state": {"method": "r²SCAN", "program": "dft", "energy_above_hull_meV_per_atom": 39, "magnetic_order": "none"}, "notes_on_the_results": {"notes": ["The free electrons' plasma energy is 3.16 eV (3.3 along a, 3.6 along b and 2.4 along c). The plasmon is given for light polarised along b, where the crystal conducts best. That polarisation's ε₁ first rises through zero at 0.63 eV, but with an ε₂ of 54 that is too damped to count as a plasmon. The lowest zero that is sharp, or has little loss, is the plasmon at 10.41 eV.", "For light polarised along b, the ε₂ of the transitions between bands is already over 1 at 0.3 eV, the lowest energy that is looked at, so no onset is given. A clear window, in which it stays under 1 just above the plasmon, is looked for only where the plasmon lies under 5 eV.", "At 633 nm, depending on the polarisation, it reflects 62% along a, 67% along b and 67% along c, a contrast of 6 points by the unrounded values.", "The absorption of a small sphere of it in water has no strong, clear peak between 0.5 and 5 eV, but rises to 81 μm² per μm³ by 5 eV. The sphere's plasmon needs ε₁ near −3.5 and a small ε₂.", "From 1.11 eV to 1.52 eV, ε₁ is negative for one polarisation and positive for another, and that is the widest of several such stretches. But to count as hyperbolic it has to be larger in size than ε₂ in both, and no such range is 0.05 eV wide. Within that stretch it comes nearest at 1.32 eV, where ε is 2.7 + 40i along a, −7.0 + 44i along b and 11 + 45i along c."]}, "run_times": {"this_property": ["r²SCAN single point with independent-particle optics (8 atoms, 675 k-points, 122 bands, k·p interpolation between the k-points): 3.0 min on 4 vCPUs (Intel Xeon)."]}}